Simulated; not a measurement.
{"formula": "La3Ag2Al", "space_group": "P4/mmm", "property": "orbital make-up of the electronic states", "method": {"name": "r²SCAN, with Löwdin's projections of the states", "program": "our DFT code", "known_error": "In our tests on 61 crystals, our DFT code and VASP agreed within 0.05 eV on a centre and 1 point on a share nine times in ten, but another choice of orbitals often changes a share by 10 to 60% of itself, and typically moves a centre by 0.1 eV, or by 0.3 for an early metal's d and 0.7 for a metal's p."}, "notes": ["Our DFT code projects the states on free atoms' orbitals, made orthogonal by Löwdin's method, and our own script averages over energy, so counts and shares are approximate.", "A shell's centre is the mean energy of the middle 80% of its filled states, over all its element's atoms, and its marks are the means around their 10% and 90% points. Its count includes its share of the bonds, so a formally empty shell has one too.", "Energies are from the Fermi level, and states are counted down to −12 eV, or −17 for La 5d and Al 3p. A shell may have gaps between its marks, so its centre is a mean and needn't be a level. Weight in a distant band can pull a mark far out, and the centre too.", "Densities of states are of both spins, and are converged to about 5%, except beside narrow peaks and in dips. Those at the Fermi level are averaged over about 0.1 eV, so beside a steep edge they take in its tail.", "The rest of the states lies in shells that aren't named, such as most elements' outer s, or in no orbital, as between the atoms. Most metals' empty p shells aren't projected on, so their neighbours' counts and shares take in part of that weight.", "The d shell of La is wide enough to take in part of the neighbours' states, so its weight in the filled states and at the Fermi level can be too high.", "The f shell of La is empty in the free atom, so its count is mixed in from other states, and its weight in the filled states and at the Fermi level depends much on the projection."], "values": {"filled_shells": {"La 5d": {"electrons_per_atom": 2.3, "centre_eV": -1.79, "lower_mark_eV": -4.9, "upper_mark_eV": -0.3}, "La 4f": {"electrons_per_atom": 0.1, "centre_eV": -1.36, "lower_mark_eV": -4.9, "upper_mark_eV": -0.2}, "Ag 4d": {"electrons_per_atom": 9.7, "centre_eV": -5.1, "lower_mark_eV": -5.4, "upper_mark_eV": -4.8}, "Al 3p": {"electrons_per_atom": 1.9, "centre_eV": -1.48, "lower_mark_eV": -3.4, "upper_mark_eV": -0.5}}, "states_at_the_fermi_level_per_eV_per_atom": 0.86, "mean_states_per_eV_per_atom_in_ranges_from_the_fermi_level": {"−1.5 to 0 eV": 0.7, "−0.3 to 0 eV": 0.62, "0 to 0.3 eV": 0.99, "0 to 1.5 eV": 1.32}, "shares_at_the_fermi_level_percent": {"La 5d": 72, "Al 3p": 6, "La 4f": 6, "Ag 4d": 4, "the rest": 12}, "states_at_the_fermi_level_per_eV_per_atom_of_its_element": {"La 5d": 1.23, "La 4f": 0.11, "Ag 4d": 0.094, "Al 3p": 0.32}}, "structure": {"cell": {"a": 3.792, "c": 11.572}, "sites": [["La", "1a", 0, 0, 0], ["La", "2g", 0, 0, 0.3348], ["Ag", "2h", 0.5, 0.5, 0.1666], ["Al", "1d", 0.5, 0.5, 0.5]], "relaxed_in": "r²SCAN", "starting_structure": "a calculated one from the Alexandria database"}, "ground_state": {"method": "r²SCAN", "program": "our DFT code", "energy_above_hull_meV_per_atom": 26, "magnetic_order": "none"}, "notes_on_the_results": {"notes": ["Within 1.5 eV of the Fermi level the density of states, per eV and atom and averaged over about 0.1 eV, is highest (2.70) at the upper end of that range. Within 1.5 eV of the Fermi level it is lowest (0.41) at the lower end of that range."]}, "run_times": {"this_property": ["Our DFT code, r²SCAN single point with density of states (6 atoms, 243 k-points, 1,734-point k-mesh for the density of states): 28 s on 4 vCPUs (AMD EPYC)."]}}